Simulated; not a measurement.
{"material": "amorphous Be₀.₆Hf₀.₄O₁.₄ on Ge", "family": "amorphous insulators on silicon, germanium and other cubic channels", "design": {"channel": "Ge", "host": "Be", "guest": "Hf", "share": 0.4, "nitrogen": 0}, "what": "one periodic stack of amorphous Be₀.₆Hf₀.₄O₁.₄ and Ge(001), with two interfaces", "formula": "Be36Hf24Ge88O100", "method": "A stack is periodic, with two abrupt interfaces on Ge(001), and has no native oxide, interlayer, hydrogen or fixed charge. The insulator has just enough extra anions to take the electrons of the faces' cut bonds. The insulator was melted and quenched between the faces by the learned potential PET-MAD, with every mass set to 25 u, under restraints that keep the channel whole, its back bonds free of anions, the anions apart and the film unpolarised. Then r²SCAN relaxed it for up to about eight steps at one k-point, with the channel's inner planes held, and lined up the two sides by the potentials at their atoms. The insulator's edges are medians over 6 cells of the glass alone, which PET-MAD quenched and r²SCAN relaxed. They are from PBE0 with 1/ε∞ of exact exchange, in one snapshot of PET-MAD's zero-point and 300 K vibrations. The channel's edges are HSE06's at r²SCAN's lattice, with the valence edge raised as spin–orbit coupling raises r²SCAN's. The code is our DFT code, but for the channel's lattice and spin–orbit shift and the glass's ε∞, which are VASP's.", "check_against_measurements": {"summary": "This method failed its check, against internal photoemission from one group on 12 channels and photoemission from seven groups on silicon. Between channels, a change in the insulator's conduction edge over the channel's valence edge was 0.68 eV off (root mean square), where 0.5 was allowed and predicting no change gives 0.70. A change of insulator was 0.69 eV off for electrons, against 0.64, and 0.87 for holes, against 0.92. Without silica, both were about twice as far off as predicting no change. Against internal photoemission, the conduction edges of insulators other than silica lay 0.5 eV too low on silicon, on average, and 0.5 eV too high on germanium. Barriers for holes were 0.7 eV too high on average, and Al₂O₃'s and HfO₂'s on silicon 0.9 to 2.3 eV too high. Nine of the alloy channels weren't compared, SiGe among them. The channel's gap, which the barrier for electrons subtracts, is unchecked, as are the density, the permittivity and the bonds.", "properties": {}}, "caveats": ["The potential feels no long-range field, and it sets where the ions near the interface end up, and so the interface's dipole. Melting eight pairs again in r²SCAN moved their mean barriers by up to 0.7 eV, and the standard errors leave that out.", "A stack has a gap if r²SCAN gives it over 0.3 eV at its one k-point. The others are averaged in, and the mean is unsound if they are the majority.", "By our own rule, a cell is partly crystallised if its cations' strongest Bragg peak is over half a perfect crystal's. Glassy ones have 0.15 to 0.4 of it, and some lie between.", "The hybrid's gaps of these glasses can miss those of real films by about 2 eV either way. Silica's is 9.9 eV against a measured 8.9 (Afanas'ev and Stesmans, 2000)."], "this_stack": {"electron_barrier_ev": 2.814, "hole_barrier_ev": 3.52, "r2scan_gap_at_one_k_point_ev": 0.86}, "mean_of_all_stacks": {"electron_barrier_ev": 3.262, "hole_barrier_ev": 3.072, "percent_with_a_gap": 90.0}, "partly_crystallised": false, "strongest_bragg_peak_of_the_cations": 0.166, "mean_atom_of_the_channel_faces": {"bonds_to_insulator_anions": 2.0, "bonds_to_insulator_cations": 0.0, "bonds_along_the_face": 0.0, "share_with_under_four_bonds": 0.0}, "largest_force_left_ev_angstrom": 0.488, "quench_ps": 14.7, "structure_from_learned_potential": {"lattice_angstrom": [[11.361, 0.0, 0.0], [0.0, 11.361, 0.0], [0.0, 0.0, 30.372]], "sites_fractional": [["Ge", 0.0402, 0.0062, 0.4589], ["Ge", 0.2213, 0.2329, 0.4681], ["Ge", 0.0232, 0.5087, 0.4675], ["Ge", 0.2365, 0.7227, 0.4666], ["Ge", 0.5146, 0.015, 0.4749], ["Ge", 0.7267, 0.2248, 0.4703], ["Ge", 0.5337, 0.5066, 0.472], ["Ge", 0.7366, 0.7271, 0.4765], ["Ge", 0.1221, 0.3703, 0.4178], ["Ge", 0.3782, 0.1269, 0.4257], ["Ge", 0.1422, 0.8647, 0.4146], ["Ge", 0.3843, 0.6125, 0.4243], ["Ge", 0.635, 0.3737, 0.4217], ["Ge", 0.8757, 0.1174, 0.4249], ["Ge", 0.6258, 0.8721, 0.4275], ["Ge", 0.8762, 0.6269, 0.4255], ["Ge", 0.9921, 0.245, 0.3747], ["Ge", 0.2607, 0.0045, 0.3737], ["Ge", 0.9985, 0.7486, 0.3745], ["Ge", 0.254, 0.4987, 0.3749], ["Ge", 0.5008, 0.2523, 0.3766], ["Ge", 0.7495, 0.9958, 0.3771], ["Ge", 0.4998, 0.7489, 0.3776], ["Ge", 0.7557, 0.5012, 0.3756], ["Ge", 0.125, 0.125, 0.3273], ["Ge", 0.375, 0.375, 0.3273], ["Ge", 0.125, 0.625, 0.3273], ["Ge", 0.375, 0.875, 0.3273], ["Ge", 0.625, 0.125, 0.3273], ["Ge", 0.875, 0.375, 0.3273], ["Ge", 0.625, 0.625, 0.3273], ["Ge", 0.875, 0.875, 0.3273], ["Ge", 0.0, 0.0, 0.2805], ["Ge", 0.25, 0.25, 0.2805], ["Ge", 0.0, 0.5, 0.2805], ["Ge", 0.25, 0.75, 0.2805], ["Ge", 0.5, 0.0, 0.2805], ["Ge", 0.75, 0.25, 0.2805], ["Ge", 0.5, 0.5, 0.2805], ["Ge", 0.75, 0.75, 0.2805], ["Ge", 0.125, 0.375, 0.2338], ["Ge", 0.375, 0.125, 0.2338], ["Ge", 0.125, 0.875, 0.2338], ["Ge", 0.375, 0.625, 0.2338], ["Ge", 0.625, 0.375, 0.2338], ["Ge", 0.875, 0.125, 0.2338], ["Ge", 0.625, 0.875, 0.2338], ["Ge", 0.875, 0.625, 0.2338], ["Ge", 0.0, 0.25, 0.187], ["Ge", 0.25, 0.0, 0.187], ["Ge", 0.0, 0.75, 0.187], ["Ge", 0.25, 0.5, 0.187], ["Ge", 0.5, 0.25, 0.187], ["Ge", 0.75, 0.0, 0.187], ["Ge", 0.5, 0.75, 0.187], ["Ge", 0.75, 0.5, 0.187], ["Ge", 0.125, 0.125, 0.1403], ["Ge", 0.375, 0.375, 0.1403], ["Ge", 0.125, 0.625, 0.1403], ["Ge", 0.375, 0.875, 0.1403], ["Ge", 0.625, 0.125, 0.1403], ["Ge", 0.875, 0.375, 0.1403], ["Ge", 0.625, 0.625, 0.1403], ["Ge", 0.875, 0.875, 0.1403], ["Ge", 0.0045, 0.0015, 0.0946], ["Ge", 0.2503, 0.2526, 0.0913], ["Ge", 0.0013, 0.5035, 0.0916], ["Ge", 0.2475, 0.7555, 0.0913], ["Ge", 0.4971, 0.0042, 0.0906], ["Ge", 0.7516, 0.2506, 0.0934], ["Ge", 0.5001, 0.5007, 0.0948], ["Ge", 0.7495, 0.7532, 0.0951], ["Ge", 0.1339, 0.3881, 0.0433], ["Ge", 0.3756, 0.133, 0.0417], ["Ge", 0.1276, 0.8897, 0.0441], ["Ge", 0.3802, 0.6301, 0.0486], ["Ge", 0.6314, 0.3817, 0.0495], ["Ge", 0.8919, 0.1371, 0.049], ["Ge", 0.6344, 0.8817, 0.0475], ["Ge", 0.8787, 0.6382, 0.0486], ["Ge", 0.0208, 0.2528, 0.997], ["Ge", 0.2245, 0.0358, 0.9933], ["Ge", 0.9907, 0.7721, 0.0005], ["Ge", 0.285, 0.4934, 0.9972], ["Ge", 0.4975, 0.278, 0.0007], ["Ge", 0.7925, 0.9871, 0.0071], ["Ge", 0.5303, 0.7305, 0.0056], ["Ge", 0.7437, 0.5223, 0.0048], ["O", 0.6979, 0.7433, 0.7057], ["O", 0.1434, 0.0785, 0.8731], ["O", 0.6631, 0.607, 0.8882], ["Be", 0.2684, 0.0597, 0.6257], ["O", 0.1423, 0.601, 0.4905], ["Be", 0.9747, 0.3582, 0.5602], ["O", 0.8806, 0.6964, 0.8588], ["O", 0.4491, 0.745, 0.5766], ["O", 0.4603, 0.4382, 0.8966], ["Be", 0.6609, 0.4898, 0.7844], ["Be", 0.6466, 0.3872, 0.6973], ["O", 0.6445, 0.3851, 0.7491], ["O", 0.3534, 0.9751, 0.7245], ["Be", 0.1482, 0.7291, 0.7125], ["O", 0.9771, 0.2166, 0.5576], ["Be", 0.5446, 0.6618, 0.5949], ["O", 0.4178, 0.1293, 0.8893], ["O", 0.7793, 0.2707, 0.5224], ["O", 0.6143, 0.1298, 0.4887], ["O", 0.6304, 0.6212, 0.4941], ["O", 0.0971, 0.7861, 0.8066], ["O", 0.478, 0.7728, 0.9546], ["O", 0.9559, 0.2452, 0.6588], ["Hf", 0.8597, 0.3973, 0.6499], ["O", 0.4546, 0.1532, 0.6356], ["O", 0.4847, 0.9262, 0.8849], ["O", 0.8713, 0.8458, 0.6737], ["O", 0.0533, 0.2928, 0.8335], ["Hf", 0.9433, 0.9, 0.5554], ["Be", 0.8197, 0.2087, 0.8741], ["Be", 0.866, 0.5929, 0.7652], ["O", 0.0809, 0.7154, 0.6687], ["O", 0.7556, 0.0687, 0.9595], ["Hf", 0.037, 0.9047, 0.6591], ["O", 0.1591, 0.8633, 0.7208], ["Be", 0.1493, 0.6333, 0.9296], ["Be", 0.7469, 0.0192, 0.5773], ["O", 0.803, 0.7656, 0.5288], ["O", 0.7185, 0.8122, 0.9081], ["O", 0.1365, 0.3387, 0.7507], ["O", 0.8485, 0.8098, 0.765], ["O", 0.1824, 0.083, 0.7549], ["Be", 0.4673, 0.9145, 0.7064], ["O", 0.6174, 0.005, 0.6], ["O", 0.7266, 0.604, 0.7662], ["Hf", 0.4595, 0.9164, 0.5894], ["Hf", 0.9345, 0.8427, 0.822], ["O", 0.9824, 0.3182, 0.9449], ["O", 0.271, 0.968, 0.9454], ["O", 0.5456, 0.511, 0.8135], ["O", 0.7322, 0.2748, 0.6783], ["Hf", 0.6321, 0.1714, 0.6319], ["Hf", 0.6897, 0.8694, 0.6537], ["O", 0.5756, 0.9169, 0.7422], ["Hf", 0.3646, 0.1384, 0.7638], ["Be", 0.8178, 0.0569, 0.8058], ["O", 0.8051, 0.4809, 0.956], ["Hf", 0.0517, 0.1854, 0.781], ["Be", 0.3755, 0.5417, 0.9089], ["Hf", 0.665, 0.248, 0.7897], ["O", 0.2159, 0.3897, 0.6659], ["O", 0.5006, 0.4197, 0.5164], ["O", 0.7291, 0.4972, 0.6786], ["Be", 0.2881, 0.2693, 0.5648], ["O", 0.3304, 0.2596, 0.8081], ["O", 0.2601, 0.8289, 0.8537], ["O", 0.0095, 0.0128, 0.604], ["O", 0.63, 0.6199, 0.988], ["Be", 0.8505, 0.7688, 0.7142], ["O", 0.7823, 0.1461, 0.5983], ["Be", 0.7431, 0.3402, 0.5646], ["Be", 0.2146, 0.0051, 0.7101], ["O", 0.9228, 0.4736, 0.8813], ["Hf", 0.1238, 0.4893, 0.7822], ["Hf", 0.064, 0.1821, 0.6123], ["O", 0.0025, 0.4898, 0.6646], ["O", 0.6619, 0.0882, 0.8914], ["O", 0.023, 0.897, 0.4992], ["Be", 0.7673, 0.6931, 0.8873], ["Hf", 0.0881, 0.2401, 0.895], ["O", 0.5625, 0.7519, 0.8225], ["Hf", 0.1882, 0.4838, 0.5494], ["O", 0.5649, 0.2856, 0.8419], ["O", 0.6567, 0.7312, 0.6081], ["O", 0.1049, 0.6449, 0.8808], ["Be", 0.439, 0.4754, 0.5583], ["O", 0.1327, 0.1125, 0.4853], ["Hf", 0.6342, 0.435, 0.8748], ["Hf", 0.6702, 0.7977, 0.7743], ["O", 0.9144, 0.242, 0.7496], ["O", 0.1245, 0.6053, 0.7343], ["O", 0.2677, 0.5301, 0.8131], ["Hf", 0.3053, 0.9844, 0.8811], ["Be", 0.9735, 0.6017, 0.8758], ["O", 0.3887, 0.3829, 0.9837], ["Be", 0.8684, 0.3979, 0.924], ["Be", 0.6791, 0.1817, 0.932], ["Be", 0.0166, 0.6008, 0.6944], ["O", 0.2656, 0.5572, 0.9422], ["O", 0.6896, 0.0463, 0.6822], ["O", 0.5257, 0.381, 0.6655], ["O", 0.831, 0.0312, 0.5344], ["Be", 0.533, 0.053, 0.8876], ["O", 0.95, 0.5237, 0.7964], ["O", 0.3256, 0.2465, 0.7109], ["O", 0.9711, 0.0333, 0.8099], ["O", 0.4075, 0.6501, 0.88], ["O", 0.2403, 0.3091, 0.5195], ["O", 0.0704, 0.6853, 0.9646], ["O", 0.7517, 0.0808, 0.7595], ["Be", 0.1556, 0.7436, 0.8515], ["O", 0.9634, 0.9125, 0.8826], ["O", 0.5255, 0.5318, 0.5949], ["O", 0.4706, 0.9703, 0.5267], ["O", 0.1216, 0.1481, 0.971], ["O", 0.7949, 0.8897, 0.5966], ["O", 0.3026, 0.9494, 0.6039], ["O", 0.5709, 0.2374, 0.9535], ["Hf", 0.3881, 0.2895, 0.8672], ["O", 0.7701, 0.9343, 0.8309], ["Be", 0.6324, 0.0452, 0.7354], ["Be", 0.8511, 0.1623, 0.5504], ["O", 0.3397, 0.5677, 0.5403], ["Be", 0.7427, 0.7767, 0.5742], ["O", 0.152, 0.5744, 0.6039], ["O", 0.3417, 0.0093, 0.8125], ["O", 0.0182, 0.4448, 0.5213], ["Be", 0.8783, 0.4564, 0.8334], ["O", 0.0332, 0.7926, 0.5965], ["O", 0.3578, 0.7446, 0.7703], ["Hf", 0.8505, 0.1392, 0.7032], ["O", 0.7494, 0.4217, 0.8222], ["O", 0.5433, 0.1465, 0.7559], ["O", 0.8529, 0.4051, 0.5852], ["O", 0.2446, 0.1827, 0.6011], ["O", 0.1745, 0.0477, 0.6632], ["O", 0.9212, 0.127, 0.8917], ["O", 0.7597, 0.3035, 0.9044], ["Hf", 0.5448, 0.7634, 0.8945], ["Be", 0.3574, 0.7011, 0.5436], ["O", 0.7962, 0.1835, 0.8266], ["O", 0.6387, 0.3285, 0.5963], ["O", 0.2385, 0.3156, 0.8998], ["Be", 0.0919, 0.6882, 0.618], ["Be", 0.5767, 0.4311, 0.62], ["Hf", 0.2554, 0.8763, 0.7822], ["Be", 0.1196, 0.4551, 0.6361], ["Hf", 0.3738, 0.3041, 0.6491], ["Be", 0.2143, 0.3261, 0.71], ["O", 0.894, 0.633, 0.717], ["O", 0.0908, 0.368, 0.5945], ["O", 0.5083, 0.8785, 0.6599], ["O", 0.2918, 0.785, 0.5137], ["Be", 0.0084, 0.0365, 0.8652], ["O", 0.8876, 0.8839, 0.9765], ["Hf", 0.7986, 0.9689, 0.9027], ["O", 0.974, 0.0258, 0.702], ["Be", 0.7441, 0.6078, 0.7091], ["Hf", 0.4172, 0.626, 0.8147], ["O", 0.3484, 0.378, 0.5859]]}, "structure_after_r2scan": {"lattice_angstrom": [[11.361, 0.0, 0.0], [0.0, 11.361, 0.0], [0.0, 0.0, 30.372]], "sites_fractional": [["Ge", 0.027, 0.0023, 0.4527], ["Ge", 0.2097, 0.2214, 0.4682], ["Ge", 0.0195, 0.5053, 0.463], ["Ge", 0.228, 0.7227, 0.4652], ["Ge", 0.5145, 0.0012, 0.4693], ["Ge", 0.7144, 0.224, 0.4673], ["Ge", 0.5241, 0.5044, 0.4713], ["Ge", 0.7262, 0.7247, 0.473], ["Ge", 0.1221, 0.3652, 0.4169], ["Ge", 0.3705, 0.1191, 0.4268], ["Ge", 0.137, 0.8625, 0.4121], ["Ge", 0.3783, 0.6135, 0.4248], ["Ge", 0.6257, 0.3744, 0.4205], ["Ge", 0.8672, 0.12, 0.4231], ["Ge", 0.6256, 0.8676, 0.4228], ["Ge", 0.8714, 0.6249, 0.4249], ["Ge", 0.9903, 0.2436, 0.3734], ["Ge", 0.2576, 0.0021, 0.3724], ["Ge", 0.9947, 0.7449, 0.3731], ["Ge", 0.2525, 0.4971, 0.3743], ["Ge", 0.4948, 0.2467, 0.3762], ["Ge", 0.7477, 0.9951, 0.3746], ["Ge", 0.4964, 0.7446, 0.3758], ["Ge", 0.7519, 0.499, 0.3746], ["Ge", 0.125, 0.125, 0.3273], ["Ge", 0.375, 0.375, 0.3273], ["Ge", 0.125, 0.625, 0.3273], ["Ge", 0.375, 0.875, 0.3273], ["Ge", 0.625, 0.125, 0.3273], ["Ge", 0.875, 0.375, 0.3273], ["Ge", 0.625, 0.625, 0.3273], ["Ge", 0.875, 0.875, 0.3273], ["Ge", 0.0, 0.0, 0.2805], ["Ge", 0.25, 0.25, 0.2805], ["Ge", 0.0, 0.5, 0.2805], ["Ge", 0.25, 0.75, 0.2805], ["Ge", 0.5, 0.0, 0.2805], ["Ge", 0.75, 0.25, 0.2805], ["Ge", 0.5, 0.5, 0.2805], ["Ge", 0.75, 0.75, 0.2805], ["Ge", 0.125, 0.375, 0.2338], ["Ge", 0.375, 0.125, 0.2338], ["Ge", 0.125, 0.875, 0.2338], ["Ge", 0.375, 0.625, 0.2338], ["Ge", 0.625, 0.375, 0.2338], ["Ge", 0.875, 0.125, 0.2338], ["Ge", 0.625, 0.875, 0.2338], ["Ge", 0.875, 0.625, 0.2338], ["Ge", 0.0, 0.25, 0.187], ["Ge", 0.25, 0.0, 0.187], ["Ge", 0.0, 0.75, 0.187], ["Ge", 0.25, 0.5, 0.187], ["Ge", 0.5, 0.25, 0.187], ["Ge", 0.75, 0.0, 0.187], ["Ge", 0.5, 0.75, 0.187], ["Ge", 0.75, 0.5, 0.187], ["Ge", 0.125, 0.125, 0.1403], ["Ge", 0.375, 0.375, 0.1403], ["Ge", 0.125, 0.625, 0.1403], ["Ge", 0.375, 0.875, 0.1403], ["Ge", 0.625, 0.125, 0.1403], ["Ge", 0.875, 0.375, 0.1403], ["Ge", 0.625, 0.625, 0.1403], ["Ge", 0.875, 0.875, 0.1403], ["Ge", 0.0013, 0.0044, 0.0945], ["Ge", 0.2449, 0.254, 0.0919], ["Ge", 0.9984, 0.5042, 0.0926], ["Ge", 0.2453, 0.757, 0.092], ["Ge", 0.4934, 0.005, 0.0916], ["Ge", 0.7479, 0.2522, 0.0935], ["Ge", 0.4982, 0.5018, 0.0945], ["Ge", 0.7468, 0.7533, 0.0963], ["Ge", 0.1232, 0.3853, 0.0429], ["Ge", 0.3643, 0.1297, 0.0426], ["Ge", 0.1216, 0.8884, 0.0442], ["Ge", 0.3731, 0.6287, 0.0482], ["Ge", 0.6261, 0.3806, 0.0478], ["Ge", 0.8816, 0.1337, 0.0477], ["Ge", 0.6249, 0.8757, 0.0488], ["Ge", 0.871, 0.6342, 0.0498], ["Ge", 0.0084, 0.251, 0.9962], ["Ge", 0.2117, 0.0359, 0.993], ["Ge", 0.982, 0.769, 0.0033], ["Ge", 0.2753, 0.4895, 0.9982], ["Ge", 0.4818, 0.2762, 0.0038], ["Ge", 0.7824, 0.976, 0.0093], ["Ge", 0.522, 0.7285, 0.0051], ["Ge", 0.7362, 0.525, 0.0039], ["O", 0.6716, 0.7373, 0.7009], ["O", 0.1168, 0.0886, 0.8678], ["O", 0.6395, 0.6018, 0.887], ["Be", 0.2286, 0.039, 0.617], ["O", 0.1359, 0.5976, 0.4861], ["Be", 0.9604, 0.3593, 0.5556], ["O", 0.859, 0.6943, 0.8597], ["O", 0.4162, 0.7419, 0.58], ["O", 0.432, 0.4327, 0.892], ["Be", 0.6355, 0.4831, 0.7821], ["Be", 0.6204, 0.3831, 0.6964], ["O", 0.6222, 0.3786, 0.7473], ["O", 0.3352, 0.9582, 0.7225], ["Be", 0.1184, 0.7166, 0.7115], ["O", 0.953, 0.2182, 0.5523], ["Be", 0.5185, 0.6645, 0.5955], ["O", 0.3928, 0.1297, 0.8841], ["O", 0.7485, 0.2651, 0.5224], ["O", 0.5989, 0.1286, 0.4807], ["O", 0.6214, 0.6199, 0.4909], ["O", 0.0698, 0.7803, 0.8088], ["O", 0.4672, 0.7763, 0.9548], ["O", 0.9258, 0.2689, 0.6569], ["Hf", 0.8245, 0.4046, 0.6413], ["O", 0.4449, 0.1687, 0.629], ["O", 0.4574, 0.9247, 0.8819], ["O", 0.8491, 0.8541, 0.6785], ["O", 0.0372, 0.3096, 0.8292], ["Hf", 0.9238, 0.8936, 0.5467], ["Be", 0.787, 0.2131, 0.8744], ["Be", 0.8366, 0.5874, 0.7618], ["O", 0.0559, 0.7122, 0.6658], ["O", 0.7275, 0.0459, 0.9611], ["Hf", 0.0064, 0.8944, 0.6463], ["O", 0.1389, 0.8428, 0.726], ["Be", 0.1326, 0.6277, 0.9311], ["Be", 0.7397, 0.0175, 0.5781], ["O", 0.7825, 0.7693, 0.5265], ["O", 0.6964, 0.81, 0.9057], ["O", 0.1155, 0.3346, 0.7475], ["O", 0.8142, 0.7997, 0.7663], ["O", 0.1584, 0.067, 0.7478], ["Be", 0.4505, 0.9103, 0.7026], ["O", 0.6074, 0.0095, 0.5966], ["O", 0.6954, 0.5961, 0.7609], ["Hf", 0.452, 0.9147, 0.5834], ["Hf", 0.9084, 0.8409, 0.8221], ["O", 0.9635, 0.3156, 0.9446], ["O", 0.2518, 0.9728, 0.9432], ["O", 0.5193, 0.5049, 0.8101], ["O", 0.7097, 0.2748, 0.6788], ["Hf", 0.6179, 0.1734, 0.6295], ["Hf", 0.6718, 0.8732, 0.6525], ["O", 0.5602, 0.912, 0.7373], ["Hf", 0.3379, 0.1238, 0.7579], ["Be", 0.8006, 0.0628, 0.8044], ["O", 0.8077, 0.496, 0.9556], ["Hf", 0.0531, 0.1773, 0.7825], ["Be", 0.3534, 0.5355, 0.9088], ["Hf", 0.637, 0.2403, 0.7872], ["O", 0.1924, 0.3957, 0.6644], ["O", 0.498, 0.4218, 0.5181], ["O", 0.6908, 0.4989, 0.6721], ["Be", 0.2463, 0.2585, 0.5693], ["O", 0.2874, 0.2394, 0.8036], ["O", 0.2335, 0.8268, 0.8551], ["O", 0.0126, 0.0015, 0.5898], ["O", 0.6209, 0.6197, 0.9862], ["Be", 0.8234, 0.7647, 0.714], ["O", 0.7794, 0.1434, 0.5997], ["Be", 0.7253, 0.355, 0.5599], ["Be", 0.1985, 0.9634, 0.7062], ["O", 0.9083, 0.4711, 0.8784], ["Hf", 0.0948, 0.477, 0.7823], ["Hf", 0.0155, 0.1748, 0.6106], ["O", 0.9693, 0.4973, 0.656], ["O", 0.6346, 0.0832, 0.8927], ["O", 0.9907, 0.8861, 0.4889], ["Be", 0.7436, 0.6886, 0.8874], ["Hf", 0.0598, 0.2503, 0.891], ["O", 0.5389, 0.7462, 0.8214], ["Hf", 0.1762, 0.475, 0.5476], ["O", 0.5348, 0.2812, 0.8378], ["O", 0.6309, 0.7419, 0.6037], ["O", 0.0843, 0.6415, 0.8829], ["Be", 0.4257, 0.4743, 0.5582], ["O", 0.1171, 0.1021, 0.4828], ["Hf", 0.6093, 0.4313, 0.872], ["Hf", 0.6374, 0.7803, 0.7696], ["O", 0.9179, 0.2136, 0.7481], ["O", 0.0912, 0.5929, 0.7322], ["O", 0.2428, 0.5152, 0.8128], ["Hf", 0.2787, 0.9865, 0.8788], ["Be", 0.9535, 0.6005, 0.8765], ["O", 0.3826, 0.385, 0.9826], ["Be", 0.8487, 0.4044, 0.9218], ["Be", 0.6354, 0.1338, 0.9406], ["Be", 0.9875, 0.5948, 0.691], ["O", 0.2483, 0.5508, 0.9432], ["O", 0.6699, 0.049, 0.6796], ["O", 0.501, 0.3843, 0.6667], ["O", 0.8114, 0.0292, 0.5326], ["Be", 0.506, 0.0513, 0.8836], ["O", 0.9196, 0.5198, 0.7929], ["O", 0.2979, 0.2376, 0.7066], ["O", 0.9508, 0.0328, 0.8086], ["O", 0.3842, 0.648, 0.8814], ["O", 0.2211, 0.2924, 0.5205], ["O", 0.0589, 0.6822, 0.9667], ["O", 0.7334, 0.0828, 0.7569], ["Be", 0.1283, 0.7427, 0.854], ["O", 0.9453, 0.9139, 0.8819], ["O", 0.5052, 0.5326, 0.5968], ["O", 0.4953, 0.9325, 0.5197], ["O", 0.1089, 0.1467, 0.9716], ["O", 0.7875, 0.8891, 0.5972], ["O", 0.3036, 0.9825, 0.5837], ["O", 0.5474, 0.2186, 0.9572], ["Hf", 0.3572, 0.2868, 0.8606], ["O", 0.754, 0.9443, 0.8323], ["Be", 0.6157, 0.042, 0.733], ["Be", 0.8285, 0.1628, 0.5475], ["O", 0.3264, 0.5623, 0.5386], ["Be", 0.7252, 0.7823, 0.5723], ["O", 0.1321, 0.5696, 0.5999], ["O", 0.3142, 0.0022, 0.8098], ["O", 0.0111, 0.4399, 0.5163], ["Be", 0.8532, 0.4558, 0.8316], ["O", 0.0003, 0.7769, 0.5911], ["O", 0.3367, 0.7308, 0.7719], ["Hf", 0.833, 0.1469, 0.6987], ["O", 0.7236, 0.4238, 0.8196], ["O", 0.5184, 0.137, 0.7529], ["O", 0.8405, 0.4161, 0.5764], ["O", 0.1993, 0.1749, 0.6079], ["O", 0.1691, 0.9719, 0.6562], ["O", 0.8937, 0.1298, 0.8898], ["O", 0.7408, 0.3235, 0.8999], ["Hf", 0.5215, 0.7637, 0.8933], ["Be", 0.3325, 0.6967, 0.5448], ["O", 0.7682, 0.1866, 0.8258], ["O", 0.6441, 0.3451, 0.6012], ["O", 0.2147, 0.312, 0.8975], ["Be", 0.0627, 0.6759, 0.6152], ["Be", 0.5679, 0.4449, 0.6259], ["Hf", 0.2322, 0.8613, 0.7834], ["Be", 0.0935, 0.4516, 0.6327], ["Hf", 0.3524, 0.3072, 0.6479], ["Be", 0.1899, 0.3243, 0.7064], ["O", 0.864, 0.6283, 0.7136], ["O", 0.0709, 0.3615, 0.5915], ["O", 0.4896, 0.8845, 0.6554], ["O", 0.2692, 0.7824, 0.5148], ["Be", 0.9832, 0.0398, 0.8632], ["O", 0.8766, 0.8755, 0.9786], ["Hf", 0.779, 0.9661, 0.9008], ["O", 0.955, 0.0552, 0.6694], ["Be", 0.7153, 0.6036, 0.7044], ["Hf", 0.3898, 0.6143, 0.8165], ["O", 0.3199, 0.3709, 0.5846]]}, "definitions": "The barrier for holes is the channel's valence edge less the insulator's, and that for electrons is the insulator's conduction edge less the channel's. By our own rule, the glass's valence edge passes over one filled level for every 20 anions, which in oxides usually puts it 0.2 to 0.7 eV under the highest, and with nitrogen can put it further. Its conduction edge passes over up to as many empty levels that are spread over fewer than ten atoms.", "run_times": ["r²SCAN and HSE06 on the channel's crystal in our DFT code (8 atoms): 44 s on 16 vCPUs (Intel Xeon).", "melt, quench and vibrations of the glass with PET-MAD, 6 runs (120 atoms): 1,316 to 4,186 s each on 4 vCPUs (AMD EPYC, Intel Xeon).", "r²SCAN relaxation of the glass in our DFT code, 6 runs (120 atoms): 196 to 1,055 s each on 16 vCPUs (AMD EPYC, Intel Xeon).", "levels of the glass in our DFT code, once with HSE06 and twice with dielectric-dependent PBE0, 6 runs (120 atoms): 458 to 954 s each on 16 vCPUs (AMD EPYC, Intel Xeon).", "melt and quench of the insulator on the channel with PET-MAD, 10 runs (248 atoms): 829 to 1,494 s each on 16 vCPUs (AMD EPYC, Intel Xeon).", "r²SCAN relaxation of the stack in our DFT code, 10 runs (248 atoms): 217 to 675 s each on 16 vCPUs (AMD EPYC, Intel Xeon)."]}